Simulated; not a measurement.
{"formula": "Tl2Pb2O3", "space_group": "C2/c", "property": "orbital make-up of the electronic states", "method": {"name": "r²SCAN, with Löwdin's projections of the states", "program": "our DFT code", "known_error": "In our tests on 61 crystals, our DFT code and VASP agreed within 0.05 eV on a centre and 1 point on a share nine times in ten, but another choice of orbitals often changes a share by 10 to 60% of itself, and typically moves a centre by 0.1 eV, or by 0.3 for an early metal's d and 0.7 for a metal's p."}, "notes": ["Our DFT code projects the states on free atoms' orbitals, made orthogonal by Löwdin's method, and our own script averages over energy, so counts and shares are approximate.", "A shell's centre is the mean energy of the middle 80% of its filled states, over all its element's atoms, and its marks are the means around their 10% and 90% points. Its count includes its share of the bonds, so a formally empty shell has one too.", "What a shell has below the lowest energy that is counted, as in the 2s bands of N, O and F, is left out, so its count can be short.", "Energies are from the valence-band top, and states are counted down to −12 eV, or −17 for Tl 6s and Pb 6s. A shell may have gaps between its marks, so its centre is a mean and needn't be a level. Weight in a distant band can pull a mark far out, and the centre too.", "The shares of the highest filled and the lowest empty state are means over any states that are degenerate with them. Those within 0.3 eV can differ, since a flatter band nearby can outweigh that state.", "The rest of the states lies in shells that aren't named, such as most elements' outer s, or in no orbital, as between the atoms.", "These states are calculated without spin–orbit coupling, which would split Pb 6p and Tl 6p.", "The remaining notes are on the crystal's structure and ground state.", "The gap in r²SCAN is typically 20 to 30% too narrow, by our tests."], "caution": "The crystal's structure or ground state is in some doubt; see the notes after the results.", "values": {"filled_shells": {"Tl 6s": {"electrons_per_atom": 1.7, "centre_eV": -4.05, "lower_mark_eV": -5.9, "upper_mark_eV": -0.6}, "Tl 6p": {"electrons_per_atom": 0.9, "centre_eV": -2.55, "lower_mark_eV": -6.5, "upper_mark_eV": -0.6}, "Pb 6s": {"electrons_per_atom": 1.6, "centre_eV": -6.19, "lower_mark_eV": -7.6, "upper_mark_eV": -0.9}, "Pb 6p": {"electrons_per_atom": 1.2, "centre_eV": -2.61, "lower_mark_eV": -5.3, "upper_mark_eV": -0.8}, "O 2p": {"electrons_per_atom": 4.9, "centre_eV": -2.28, "lower_mark_eV": -5.7, "upper_mark_eV": -0.6}}, "shares_within_0.3_eV_of_the_valence_band_top_percent": {"O 2p": 58, "Tl 6s": 21, "Tl 6p": 9, "Pb 6s": 6, "Pb 6p": 4, "the rest": 2}, "shares_within_0.3_eV_of_the_conduction_band_bottom_percent": {"Tl 6p": 67, "Pb 6p": 14, "O 2p": 10, "Tl 6s": 2, "Pb 6s": 2, "the rest": 6}, "shares_of_the_highest_filled_state_percent": {"O 2p": 61, "Tl 6s": 23, "Tl 6p": 7, "Pb 6s": 5, "Pb 6p": 2, "the rest": 2}, "shares_of_the_lowest_empty_state_percent": {"Tl 6p": 64, "Pb 6p": 18, "O 2p": 10, "the rest": 8}}, "structure": {"cell": {"a": 13.201, "b": 8.156, "c": 5.923, "beta": 95.74}, "sites": [["Tl", "8f", 0.134, 0.1327, -0.0457], ["Pb", "8f", 0.1162, 0.3801, 0.4683], ["O", "4e", 0, 0.52, 0.25], ["O", "8f", 0.1925, 0.397, 0.1081]], "relaxed_in": "r²SCAN", "starting_structure": "a calculated one from the Open Quantum Materials Database"}, "ground_state": {"method": "r²SCAN", "program": "our DFT code", "energy_above_hull_meV_per_atom": 24, "magnetic_order": "none"}, "notes_on_the_results": {"notes": ["The remaining notes are on the crystal's structure and ground state.", "The crystal's relaxation moved far from the starting structure."]}, "run_times": {"this_property": ["Our DFT code, r²SCAN single point with density of states (14 atoms, 80 k-points, 640-point k-mesh for the density of states): 37 s on 16 vCPUs (Intel Xeon)."]}}